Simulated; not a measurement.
{"formula": "Ba2CdTe3", "space_group": "Pnma", "property": "relaxed structure and formation energy", "method": {"name": "r²SCAN+rVV10", "program": "dft", "known_error": "On compounds with a large volume per atom in our tests, it missed measured formation enthalpies by 0.06 eV per atom and volumes by 1.7% on average. Its competing phases and elements may have used any of our builds. Put on one zero, their energies agreed within 0.13 meV per atom in nine of ten, but about one magnetic run in fifty ended in another state."}, "notes": ["A learned potential took the relaxation's first steps, and DFT finished it. No distortion of lower symmetry was looked for, except any that an order of spins or orbitals brings, so the crystal may be unstable against one.", "The values with spin–orbit coupling rest on a further run, with no atom moved. All the others leave it out.", "The hull is built from a list of measured and predicted phases of these elements, in the same method. Most of those were relaxed by a learned potential and then loosely by DFT, which in a few left the potential's cell as it was.", "A label such as Ba1 counts that element's sites, in the structure's order.", "The formation energy is relative to bcc Ba, hcp Cd and trigonal Te.", "Our list of phases has no other structure of this formula, so none was compared.", "The gap in r²SCAN+rVV10 is typically 20 to 30% too narrow, by our tests.", "With spin–orbit coupling a gap in r²SCAN+rVV10 is usually too narrow, so it needn't be nearer the real one than the gap without."], "caution": "Some of these results are doubtful; see the notes after them.", "structure": {"cell": {"a": 9.846, "b": 4.761, "c": 19.136}, "sites": [["Ba", "4c", 0.0734, 0.25, 0.2133], ["Ba", "4c", 0.2463, 0.25, 0.9616], ["Cd", "4c", 0.1301, 0.25, 0.6357], ["Te", "4c", 0.0115, 0.25, 0.403], ["Te", "4c", 0.1936, 0.25, 0.7794], ["Te", "4c", 0.3872, 0.25, 0.5714]], "relaxed_in": "r²SCAN+rVV10", "before_relaxation": {"source": "a measured one from the Crystallography Open Database", "space_group": "Pnma", "cell": {"a": 9.841, "b": 4.75, "c": 19.101}, "sites": [["Ba", "4c", 0.0732, 0.25, 0.2135], ["Ba", "4c", 0.246, 0.25, 0.9613], ["Cd", "4c", 0.13, 0.25, 0.6353], ["Te", "4c", 0.0115, 0.25, 0.4031], ["Te", "4c", 0.1934, 0.25, 0.7789], ["Te", "4c", 0.3866, 0.25, 0.5714]]}}, "values": {"formation_energy_eV_per_atom": -1.588, "energy_above_hull_meV_per_atom": 0, "cohesive_energy_eV_per_atom": 3.8, "band_gap_eV": 1.79, "gap_is_direct": true, "least_direct_gap_eV": 1.79, "density_g_per_cm3": 5.7, "volume_Å3_per_atom": 37.38, "magnetic_order": "none", "formation_energy_with_spin_orbit_eV_per_atom": -1.582, "band_gap_with_spin_orbit_eV": 1.56, "least_direct_gap_with_spin_orbit_eV": 1.56, "dimensions_of_bonding": 3, "is_polar": false, "nearest_neighbours_Å": {"Cd–Te": 2.81, "Ba–Te": 3.44}, "neighbours": {"Ba1": "7 Te at 3.54 to 3.68 Å", "Ba2": "7 Te at 3.44 to 3.68 Å", "Cd": "4 Te (1 at 2.81, 1 at 2.82 and 2 at 2.86 Å) [CdTe₄ tetrahedron, angles 103 to 113°]", "Te1": "2 Cd at 2.86 Å (113° apart) and 4 Ba (2 at 3.55 and 2 at 3.68 Å)", "Te2": "1 Cd at 2.82 Å and 5 Ba (1 at 3.52, 2 at 3.54 and 2 at 3.55 Å)", "Te3": "1 Cd at 2.81 Å and 5 Ba (2 at 3.44, 1 at 3.59 and 2 at 3.63 Å)"}, "lowest_mixture_of_other_formulas": [{"formula": "BaTe", "space_group": "Fm-3m", "share_of_atoms": 0.667, "formation_energy_eV_per_atom": -2.114, "structure_is_from": "the Materials Project"}, {"formula": "CdTe", "space_group": "F-43m", "share_of_atoms": 0.333, "formation_energy_eV_per_atom": -0.517, "structure_is_from": "the Materials Project"}], "energy_above_that_mixture_meV_per_atom": -7}, "measured": ["Measured at an unlisted temperature: a = 9.841 Å, b = 4.750 Å and c = 19.101 Å (Yang et al., Acta Crystallographica E, 2012; COD 2236699). The relaxed volume is 0.5% larger. In the measured cell, the relaxed fractional coordinates put every atom within 0.01 Å of its measured place.", "Measured: volume 37.20 Å³/atom (293 K, diffraction)."], "notes_on_the_results": {"notes": ["Through its 7 Te, Ba1 shares faces with 2 Ba, edges with 7 Ba and 4 Cd, and corners with 7 Ba. Through its 7 Te, Ba2 shares edges with 11 Ba and 3 Cd, and corners with 3 Ba and 4 Cd. Through its 4 Te, Cd shares edges with 7 Ba, and corners with 4 Ba and 2 Cd (Cd–Te–Cd 113°).", "The relaxed crystal is itself among the listed phases, one from the Materials Project, and the Materials Project or the COD lists a sample in its space group.", "No moments survive from a start with parallel spins.", "The band gap is direct, at Γ.", "Its band edges weren't searched for again with spin–orbit coupling, so its gap with that may be too wide."]}, "run_times": {"relaxation_and_ground_state": ["r²SCAN+rVV10 single point, 2 runs (24 atoms): 24 s (8 k-points) and 47 s (12 k-points, spin-polarised) on 4 vCPUs (Intel Xeon).", "r²SCAN+rVV10 relaxation (24 atoms, 12 k-points, 6 steps): 88 s on 4 vCPUs (Intel Xeon 6975P-C).", "r²SCAN+rVV10 relaxation (24 atoms, 40 k-points, 2 steps): 29 s on 16 vCPUs (Intel Xeon).", "r²SCAN+rVV10 single point with band energies, 2 runs (24 atoms, 12 k-points): 34 s (bands at 4 k-points) and 65 s (bands at 36 k-points) on 4 vCPUs.", "r²SCAN+rVV10+SOC single point with band energies (24 atoms, 8 k-points, bands at 13 k-points): 4 s on one H100 GPU.", "Together these used 25 vCPU-minutes and 4 s of an H100."]}}